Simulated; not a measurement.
{"formula": "Ba5Sr2Au4", "space_group": "C2/m", "property": "relaxed structure and formation energy", "method": {"name": "r²SCAN", "program": "dft", "known_error": "On alloys and other crystals with few anions or none in our tests, it missed measured formation enthalpies by 0.05 eV per atom and volumes by 1.5% on average. Its competing phases and elements may have used any of our builds. Put on one zero, their energies agreed within 0.13 meV per atom in nine of ten, but about one magnetic run in fifty ended in another state."}, "notes": ["A learned potential took the relaxation's first steps, and DFT finished it. No distortion of lower symmetry was looked for, except any that an order of spins or orbitals brings, so the crystal may be unstable against one.", "The values with spin–orbit coupling rest on a further run, with no atom moved and the spins started along c. All the others leave it out.", "The hull is built from a list of measured and predicted phases of these elements, in the same method. Most of those were relaxed by a learned potential and then loosely by DFT, which in a few left the potential's cell as it was.", "In our tests the cohesive energies of 22 transition metals missed by 0.4 eV per atom on average, and a compound carries its elements' errors in proportion.", "The states at the Fermi level are averaged over about 0.1 eV.", "A label such as Ba1 counts that element's sites, in the structure's order.", "The formation energy is relative to bcc Ba, fcc Sr (ferromagnetic in r²SCAN, unlike the real metal; the moments lower that metal by about 8 meV per Sr atom) and fcc Au.", "Our list of phases has no other structure of this formula, so none was compared."], "caution": "Some of these results are doubtful; see the notes after them.", "structure": {"cell": {"a": 19.601, "b": 4.675, "c": 11.624, "beta": 124.88}, "sites": [["Ba", "2a", 0, 0, 0], ["Ba", "4i", 0.2516, 0, 0.1627], ["Ba", "4i", 0.3527, 0, 0.627], ["Sr", "4i", 0.0418, 0, 0.6931], ["Au", "4i", 0.1577, 0, 0.5792], ["Au", "4i", 0.4045, 0, 0.0829]], "relaxed_in": "r²SCAN", "before_relaxation": {"source": "a calculated one from the Alexandria database", "space_group": "C2/m", "cell": {"a": 19.797, "b": 4.717, "c": 11.696, "beta": 125.01}, "sites": [["Ba", "2a", 0, 0, 0], ["Ba", "4i", 0.2514, 0, 0.1634], ["Ba", "4i", 0.3533, 0, 0.6325], ["Sr", "4i", 0.0428, 0, 0.6949], ["Au", "4i", 0.1558, 0, 0.5757], ["Au", "4i", 0.4045, 0, 0.0816]]}}, "values": {"formation_energy_eV_per_atom": -0.591, "energy_above_hull_meV_per_atom": 28, "cohesive_energy_eV_per_atom": 3.09, "band_gap_eV": 0.0, "states_at_fermi_level_per_eV_per_atom": 0.72, "unenhanced_sommerfeld_coefficient_mJ_per_K2_per_mol_of_atoms": 1.7, "density_g_per_cm3": 6.27, "volume_Å3_per_atom": 39.71, "magnetic_order": "ferromagnetic", "kind_of_order_is_decided_in_this_method": false, "net_moment_μB_per_formula_unit": 0.35, "formation_energy_with_spin_orbit_eV_per_atom": -0.591, "band_gap_with_spin_orbit_eV": 0.0, "states_at_fermi_level_with_spin_orbit_per_eV_per_atom": 0.73, "dimensions_of_bonding": 3, "is_polar": false, "nearest_neighbours_Å": {"Sr–Au": 3.2, "Ba–Au": 3.27}, "neighbours": {"Ba1": "4 Au at 3.46 Å, 2 Sr at 4.09 Å and 6 Ba (2 at 4.15 and 4 at 4.28 Å)", "Ba2": "5 Au (2 at 3.39, 2 at 3.60 and 1 at 3.61 Å), 2 Sr at 4.11 Å and 1 Ba at 4.15 Å", "Ba3": "4 Au (2 at 3.27, 1 at 3.53 and 1 at 3.96 Å), 2 Sr at 4.07 Å and 4 Ba (2 at 4.10 and 2 at 4.28 Å)", "Sr": "4 Au (2 at 3.20, 1 at 3.22 and 1 at 3.34 Å), 1 Sr at 3.80 Å and 5 Ba (2 at 4.07, 1 at 4.09 and 2 at 4.11 Å)", "Au1": "2 Sr at 3.22 and 3.34 Å and 5 Ba (2 at 3.27, 2 at 3.39 and 1 at 3.53 Å)", "Au2": "2 Sr at 3.20 Å and 6 Ba at 3.46 to 3.96 Å"}, "lowest_mixture_of_other_formulas": [{"formula": "Ba5SrAu3", "space_group": "P2/m", "share_of_atoms": 0.716, "formation_energy_eV_per_atom": -0.569, "structure_is_from": "Alexandria"}, {"formula": "Ba2Sr3Au4", "space_group": "P2_1/c", "share_of_atoms": 0.256, "formation_energy_eV_per_atom": -0.75, "structure_is_from": "Alexandria"}, {"formula": "Sr3Au2", "space_group": "R-3", "share_of_atoms": 0.028, "formation_energy_eV_per_atom": -0.693, "structure_is_from": "the Materials Project"}], "energy_above_that_mixture_meV_per_atom": 28}, "notes_on_the_results": {"notes": ["The relaxed crystal is itself among the listed phases, one from Alexandria.", "The magnetic order is undecided, since no order with opposed spins was tried. DFT often gives a metal weak moments that the real one lacks, so this one's may not be real."]}, "run_times": {"relaxation_and_ground_state": ["The learned potential PET-MAD, first guess at the structure, which DFT may not use (11 atoms): 11 s on 4 vCPUs (AMD EPYC).", "r²SCAN single point, 2 runs (11 atoms): 14 s (81 k-points, light settings) and 30 s (24 k-points, spin-polarised) on 4 vCPUs (AMD EPYC).", "r²SCAN single point, 2 runs (11 atoms, 81 k-points, spin-polarised, light settings): 11 to 15 s each on 16 vCPUs (AMD EPYC).", "r²SCAN relaxation, 3 runs (11 atoms): from 24 s (225 k-points, 4 steps) to 69 s (225 k-points, spin-polarised, 4 steps) on 16 vCPUs (AMD EPYC), summing to 2.5 min.", "r²SCAN single point with band energies (11 atoms, 225 k-points, bands at 178 k-points, spin-polarised): 87 s on 16 vCPUs (AMD EPYC).", "r²SCAN single point with density of states (11 atoms, 54 k-points, 432-point k-mesh for the density of states, spin-polarised): 50 s on 16 vCPUs (AMD EPYC).", "r²SCAN+SOC single point with density of states (11 atoms, 54 k-points, 432-point k-mesh for the density of states): 2.5 min on 16 vCPUs (AMD EPYC).", "Together these used 2.1 vCPU-hours."]}}